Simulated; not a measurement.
{"material": "amorphous Mg₀.₇Ta₀.₃O₁.₄₅ on monolayer MoS₂", "family": "amorphous insulators on monolayer channels", "design": {"channel": "MoS2", "host": "Mg", "guest": "Ta", "share": 0.3, "nitrogen": 0}, "what": "one periodic stack of amorphous Mg₀.₇Ta₀.₃O₁.₄₅ and monolayer MoS₂, with two interfaces", "formula": "Mg37Mo12Ta16H8O81S24", "method": "A stack is periodic, with one perfect trigonal prismatic sheet of 12 formula units between the two faces of a film of the insulator. The film was melted and quenched alone by the learned potential PET-MAD, with every mass set to 25 u, and four hydrogens on each face, which extra anions balance (two H₂O in an oxide). Restraints kept it within 21 Å, the anions apart, and each hydrogen on an anion near its face. That potential, with D3's dispersion, laid the sheet on the film and set the stack's height. Then r²SCAN+rVV10 relaxed its atoms for up to about eight steps at Γ, and r²SCAN at one other k-point lined up the sheet and the film's middle by the potentials at their atoms. The insulator's edges are medians over 6 cells of the glass alone, which PET-MAD quenched and r²SCAN relaxed. They are from PBE0 with 1/ε∞ of exact exchange, in one snapshot of PET-MAD's zero-point and 300 K vibrations. The sheet is cut from the 2H crystal, as r²SCAN+rVV10 relaxes that. Its edges are the free sheet's in HSE06, each moved as spin–orbit coupling moves r²SCAN's. The code is our DFT code, but for the crystal, the spin–orbit shifts and the glass's ε∞, which are VASP's.", "check_against_measurements": {"summary": "This method failed its check, against 20 barriers for holes by photoemission on MoS₂ and WS₂ of one or more layers. A change of insulator was 1.31 eV off (root mean square), where 0.5 was allowed and predicting no change gives 1.28. The values were 1.0 eV off, and the worst, one each of TiO₂ and ZnO, 2.5 eV. Three changes of channel on silica were 0.95 eV off, against 0.57. Six conduction edges by internal photoemission were from 0.4 eV too low to 1.4 eV too high. These figures are from before hydrogen was tethered to the anions in the melt. The channel's gap, which the barrier for electrons subtracts, is unchecked, as are the density, the permittivity and the bonds.", "properties": {}}, "caveats": ["The barriers rest on the dipoles of the film's faces, which the potential and the assumed amount of hydrogen set, and the standard errors leave that out. The potential feels no long-range field, and nothing keeps a film unpolarised. So a stack's barriers are for the film's middle, between faces whose own can differ by 2 eV. An insulator that is grown on a sheet may meet it quite differently, and its screening of the sheet's gap isn't included.", "A stack has a gap if r²SCAN gives it over 0.3 eV at its one k-point. The others are averaged in, and the mean is unsound if they are the majority.", "By our own rule, a cell is partly crystallised if its cations' strongest Bragg peak is over half a perfect crystal's. Glassy ones have 0.15 to 0.4 of it, and some lie between.", "The hybrid's gaps of these glasses can miss those of real films by about 2 eV either way. Silica's is 9.9 eV against a measured 8.9 (Afanas'ev and Stesmans, 2000).", "The quick quench leaves defects in some films, such as molecules of water, or silicon with under four anions."], "this_stack": {"electron_barrier_ev": 2.932, "hole_barrier_ev": 1.223, "r2scan_gap_at_one_k_point_ev": 1.421}, "mean_of_all_stacks": {"electron_barrier_ev": 2.733, "hole_barrier_ev": 1.422, "percent_with_a_gap": 100.0}, "partly_crystallised": false, "strongest_bragg_peak_of_the_cations": 0.208, "closest_pair_across_without_hydrogen": {"atoms": "S–O", "angstrom": 2.97}, "hydrogens_on_no_anion": 0, "oxygens_with_two_or_more_hydrogens": 0, "quench_ps": 14.4, "structure_from_learned_potential": {"lattice_angstrom": [[11.0, 0.0, 0.0], [-5.5, 9.526, 0.0], [0.0, 0.0, 25.419]], "sites_fractional": [["Mo", 0.1629, 0.6673, 0.0606], ["S", 0.8297, 0.334, 0.9987], ["S", 0.829, 0.332, 0.1199], ["Mo", 0.3293, 0.0003, 0.0599], ["S", 0.9976, 0.6685, 0.9992], ["S", 0.9963, 0.668, 0.1216], ["Mo", 0.1635, 0.1673, 0.059], ["S", 0.8306, 0.8347, 0.9989], ["S", 0.8299, 0.8348, 0.1215], ["Mo", 0.33, 0.5018, 0.0595], ["S", 0.9939, 0.168, 0.9996], ["S", 0.9985, 0.1686, 0.1198], ["Mo", 0.4965, 0.8348, 0.0603], ["S", 0.1626, 0.502, 0.9989], ["S", 0.1636, 0.5007, 0.1213], ["Mo", 0.4978, 0.3347, 0.0586], ["S", 0.1624, 0.999, 0.9987], ["S", 0.163, 0.0022, 0.1209], ["Mo", 0.6645, 0.6685, 0.0599], ["S", 0.3295, 0.335, 0.9977], ["S", 0.3318, 0.3349, 0.1193], ["Mo", 0.8279, 1.0, 0.0602], ["S", 0.4985, 0.6698, 0.9994], ["S", 0.497, 0.6678, 0.121], ["Mo", 0.6619, 0.1658, 0.0594], ["S", 0.3291, 0.833, 0.9993], ["S", 0.3295, 0.8346, 0.1216], ["Mo", 0.8301, 0.5014, 0.0597], ["S", 0.4963, 0.1662, 0.9981], ["S", 0.4965, 0.1685, 0.1205], ["Mo", 0.9964, 0.8344, 0.0602], ["S", 0.665, 0.5029, 0.9982], ["S", 0.6625, 0.5008, 0.1207], ["Mo", 0.9971, 0.3354, 0.0598], ["S", 0.6621, 0.9999, 0.9987], ["S", 0.662, 0.0013, 0.1213], ["O", 0.7206, 0.0482, 0.5714], ["O", 0.7497, 0.5126, 0.3204], ["O", 0.2903, 0.3363, 0.8176], ["Mg", 0.2019, 0.3348, 0.8852], ["Mg", 0.5972, 0.883, 0.6359], ["O", 0.0498, 0.3518, 0.294], ["Mg", 0.907, 0.6273, 0.2676], ["O", 0.6663, 0.0083, 0.7004], ["O", 0.5202, 0.2382, 0.612], ["Mg", 0.3459, 0.6901, 0.4774], ["O", 0.1198, 0.1465, 0.4128], ["Mg", 0.3654, 0.2351, 0.6508], ["O", 0.3906, 0.6437, 0.7798], ["O", 0.9358, 0.0651, 0.3322], ["Mg", 0.2306, 0.9027, 0.2927], ["O", 0.4186, 0.1629, 0.7131], ["O", 0.6367, 0.4515, 0.4529], ["Ta", 0.8118, 0.7326, 0.8028], ["O", 0.1063, 0.1377, 0.8952], ["O", 0.0325, 0.5521, 0.6473], ["O", 0.5996, 0.8433, 0.2715], ["O", 0.8411, 0.4368, 0.2344], ["Mg", 0.8613, 0.2623, 0.2594], ["O", 0.1605, 0.9293, 0.3628], ["O", 0.1861, 0.2585, 0.2232], ["Ta", 0.6782, 0.8998, 0.5187], ["Mg", 0.1389, 0.2927, 0.6487], ["Mg", 0.9059, 0.8014, 0.473], ["Mg", 0.0979, 0.7166, 0.5099], ["O", 0.2481, 0.0422, 0.2442], ["O", 0.6587, 0.6641, 0.8462], ["Mg", 0.7704, 0.4597, 0.5186], ["O", 0.6489, 0.2623, 0.3959], ["Ta", 0.5432, 0.1133, 0.3452], ["O", 0.1124, 0.8396, 0.6205], ["O", 0.1824, 0.719, 0.8282], ["Ta", 0.2584, 0.7005, 0.7387], ["O", 0.9366, 0.2531, 0.396], ["O", 0.4061, 0.9167, 0.3218], ["Mg", 0.1344, 0.5558, 0.3088], ["O", 0.7591, 0.8464, 0.7613], ["O", 0.9032, 0.6595, 0.5185], ["O", 0.3424, 0.642, 0.3118], ["Ta", 0.0331, 0.9537, 0.6142], ["O", 0.6209, 0.7576, 0.5757], ["O", 0.9915, 0.8682, 0.8252], ["O", 0.1305, 0.7686, 0.7288], ["Ta", 0.744, 0.6798, 0.3464], ["Mg", 0.2346, 0.5713, 0.8361], ["O", 0.6261, 0.4944, 0.5594], ["Mg", 0.85, 0.041, 0.7209], ["O", 0.2981, 0.6674, 0.6721], ["Mg", 0.5681, 0.1047, 0.5781], ["Mg", 0.2399, 0.341, 0.4646], ["O", 0.8077, 0.643, 0.6337], ["O", 0.4046, 0.074, 0.4138], ["Mg", 0.1703, 0.8811, 0.7947], ["Mg", 0.8035, 0.0406, 0.3997], ["Ta", 0.6563, 0.428, 0.6276], ["Mg", 0.5663, 0.8268, 0.7468], ["O", 0.5108, 0.8707, 0.4962], ["Mg", 0.1735, 0.4784, 0.5624], ["O", 0.0047, 0.3089, 0.5957], ["O", 0.0671, 0.3826, 0.8515], ["O", 0.8471, 0.5684, 0.827], ["Ta", 0.3581, 0.2582, 0.7626], ["O", 0.4437, 0.1992, 0.3166], ["O", 0.0828, 0.3622, 0.4949], ["Mg", 0.7926, 0.4618, 0.3945], ["O", 0.5255, 0.4527, 0.6632], ["Mg", 0.8084, 0.9337, 0.2772], ["O", 0.1181, 0.505, 0.7586], ["O", 0.5574, 0.5536, 0.3689], ["Ta", 0.0346, 0.4421, 0.4327], ["O", 0.3023, 0.455, 0.6091], ["O", 0.3511, 0.5368, 0.8869], ["O", 0.9666, 0.2719, 0.6965], ["Mg", 0.8952, 0.2059, 0.5311], ["O", 0.566, 0.7239, 0.6824], ["O", 0.2773, 0.3145, 0.7063], ["Ta", 0.5267, 0.2544, 0.4546], ["O", 0.8334, 0.7614, 0.2807], ["O", 0.5414, 0.4006, 0.7821], ["Ta", 0.9834, 0.3217, 0.784], ["O", 0.1986, 0.4231, 0.3976], ["O", 0.2269, 0.6746, 0.5471], ["Ta", 0.2131, 0.0425, 0.4221], ["O", 0.7133, 0.7621, 0.4789], ["Ta", 0.0736, 0.2441, 0.3496], ["O", 0.879, 0.7038, 0.3981], ["Mg", 0.6415, 0.3539, 0.271], ["O", 0.8237, 0.0498, 0.4764], ["Mg", 0.4691, 0.5285, 0.8229], ["O", 0.7925, 0.365, 0.5852], ["O", 0.616, 0.9995, 0.3773], ["Mg", 0.3655, 0.5025, 0.3527], ["Mg", 0.0742, 0.0743, 0.8239], ["O", 0.8181, 0.642, 0.7378], ["Mg", 0.7371, 0.4343, 0.7657], ["O", 0.679, 0.1983, 0.2926], ["Mg", 0.4725, 0.5467, 0.5655], ["O", 0.3424, 0.2301, 0.4664], ["O", 0.3882, 0.527, 0.4941], ["O", 0.9677, 0.1406, 0.783], ["Mg", 0.2675, 0.7786, 0.6152], ["O", 0.872, 0.4153, 0.4649], ["O", 0.2668, 0.3022, 0.3231], ["O", 0.9867, 0.5099, 0.3682], ["O", 0.1733, 0.1414, 0.6173], ["O", 0.7011, 0.8308, 0.3553], ["Mg", 0.9722, 0.6804, 0.6793], ["O", 0.5898, 0.204, 0.5104], ["Ta", 0.3218, 0.2276, 0.2608], ["Mg", 0.3996, 0.5412, 0.678], ["O", 0.9133, 0.9327, 0.6697], ["Mg", 0.07, 0.7195, 0.378], ["O", 0.7602, 0.3875, 0.6854], ["O", 0.4493, 0.7049, 0.4061], ["O", 0.0938, 0.7061, 0.2953], ["O", 0.4102, 0.8842, 0.7523], ["O", 0.9242, 0.9095, 0.5535], ["O", 0.8517, 0.094, 0.23], ["Ta", 0.9067, 0.3689, 0.6459], ["O", 0.4904, 0.3452, 0.2289], ["Mg", 0.5558, 0.5956, 0.4477], ["O", 0.2423, 0.0801, 0.7948], ["Mg", 0.498, 0.0363, 0.6986], ["O", 0.1545, 0.6498, 0.4433], ["Mg", 0.7411, 0.7302, 0.6888], ["O", 0.8139, 0.3096, 0.7854], ["O", 0.1187, 0.9028, 0.4711], ["Ta", 0.5012, 0.8076, 0.3436], ["Mg", 0.774, 0.6991, 0.5633], ["O", 0.4531, 0.9453, 0.6248], ["H", 0.9298, 0.1163, 0.207], ["H", 0.8446, 0.4364, 0.1963], ["H", 0.5479, 0.8397, 0.2405], ["H", 0.1494, 0.3143, 0.2384], ["H", 0.8202, 0.5347, 0.8623], ["H", 0.0433, 0.0818, 0.9223], ["H", 0.0805, 0.6598, 0.8307], ["H", 0.4013, 0.596, 0.9162]]}, "structure_after_r2scan": {"lattice_angstrom": [[11.0, 0.0, 0.0], [-5.5, 9.526, 0.0], [0.0, 0.0, 25.419]], "sites_fractional": [["Mo", 0.1591, 0.675, 0.0597], ["S", 0.8256, 0.3415, 0.9973], ["S", 0.8249, 0.3399, 0.1191], ["Mo", 0.3253, 0.0081, 0.0594], ["S", 0.9932, 0.676, 0.998], ["S", 0.9916, 0.6747, 0.1211], ["Mo", 0.1595, 0.1747, 0.0587], ["S", 0.8263, 0.8421, 0.998], ["S", 0.8257, 0.842, 0.1212], ["Mo", 0.3258, 0.5081, 0.0591], ["S", 0.9905, 0.175, 0.9986], ["S", 0.9939, 0.1757, 0.1197], ["Mo", 0.4921, 0.8419, 0.0596], ["S", 0.1594, 0.5092, 0.9978], ["S", 0.1594, 0.5078, 0.121], ["Mo", 0.4933, 0.3419, 0.0583], ["S", 0.1591, 0.0071, 0.9979], ["S", 0.1591, 0.0093, 0.1208], ["Mo", 0.6599, 0.675, 0.0594], ["S", 0.3251, 0.3415, 0.9971], ["S", 0.3276, 0.3416, 0.1195], ["Mo", 0.8246, 0.0079, 0.0597], ["S", 0.4936, 0.6761, 0.9986], ["S", 0.4924, 0.6744, 0.121], ["Mo", 0.6578, 0.1735, 0.0586], ["S", 0.3253, 0.8412, 0.9981], ["S", 0.3254, 0.842, 0.1213], ["Mo", 0.8255, 0.5086, 0.0588], ["S", 0.4915, 0.1736, 0.9973], ["S", 0.4925, 0.1755, 0.1203], ["Mo", 0.9927, 0.8423, 0.0596], ["S", 0.6601, 0.5096, 0.9971], ["S", 0.6589, 0.5074, 0.1205], ["Mo", 0.9931, 0.3425, 0.059], ["S", 0.6582, 0.0069, 0.9977], ["S", 0.6582, 0.0083, 0.121], ["O", 0.7225, 0.0463, 0.5715], ["O", 0.7467, 0.5092, 0.3203], ["O", 0.2923, 0.3337, 0.8172], ["Mg", 0.2044, 0.3324, 0.8835], ["Mg", 0.6028, 0.8844, 0.6358], ["O", 0.0498, 0.3498, 0.2935], ["Mg", 0.9053, 0.6254, 0.268], ["O", 0.6717, 0.009, 0.7004], ["O", 0.5207, 0.2371, 0.6119], ["Mg", 0.3471, 0.6889, 0.4777], ["O", 0.1174, 0.1425, 0.412], ["Mg", 0.3659, 0.2329, 0.6505], ["O", 0.3956, 0.6428, 0.7798], ["O", 0.9319, 0.0632, 0.3319], ["Mg", 0.2286, 0.9018, 0.2928], ["O", 0.4193, 0.1591, 0.7128], ["O", 0.6383, 0.4504, 0.4531], ["Ta", 0.8141, 0.729, 0.8039], ["O", 0.1066, 0.1353, 0.8966], ["O", 0.0322, 0.5478, 0.6494], ["O", 0.5965, 0.8433, 0.2694], ["O", 0.8409, 0.4348, 0.235], ["Mg", 0.8599, 0.2584, 0.2608], ["O", 0.1592, 0.9277, 0.3626], ["O", 0.1834, 0.2562, 0.2229], ["Ta", 0.6789, 0.8978, 0.5184], ["Mg", 0.1399, 0.2906, 0.6495], ["Mg", 0.907, 0.8014, 0.4732], ["Mg", 0.0984, 0.7155, 0.5106], ["O", 0.2444, 0.0396, 0.243], ["O", 0.6609, 0.6604, 0.8476], ["Mg", 0.7694, 0.456, 0.519], ["O", 0.6489, 0.2621, 0.3949], ["Ta", 0.5424, 0.111, 0.3454], ["O", 0.1148, 0.8381, 0.6209], ["O", 0.1887, 0.7198, 0.8305], ["Ta", 0.2626, 0.699, 0.7384], ["O", 0.9367, 0.2526, 0.3954], ["O", 0.403, 0.9145, 0.3221], ["Mg", 0.1332, 0.5539, 0.3077], ["O", 0.7617, 0.843, 0.7624], ["O", 0.9029, 0.657, 0.518], ["O", 0.3412, 0.6385, 0.3103], ["Ta", 0.0349, 0.9518, 0.6144], ["O", 0.6228, 0.7557, 0.5747], ["O", 0.994, 0.8652, 0.8262], ["O", 0.1336, 0.7663, 0.7299], ["Ta", 0.7419, 0.6766, 0.3462], ["Mg", 0.2387, 0.57, 0.8357], ["O", 0.6276, 0.4934, 0.5603], ["Mg", 0.8539, 0.0386, 0.722], ["O", 0.3007, 0.6667, 0.6716], ["Mg", 0.5719, 0.1062, 0.5783], ["Mg", 0.2406, 0.3399, 0.4649], ["O", 0.8101, 0.6403, 0.6347], ["O", 0.405, 0.0722, 0.4132], ["Mg", 0.1734, 0.8779, 0.7957], ["Mg", 0.8036, 0.04, 0.4002], ["Ta", 0.6572, 0.4262, 0.6288], ["Mg", 0.5703, 0.8264, 0.747], ["O", 0.512, 0.8696, 0.4956], ["Mg", 0.1738, 0.4772, 0.5636], ["O", 0.0055, 0.3065, 0.5965], ["O", 0.0706, 0.3821, 0.8525], ["O", 0.8471, 0.5637, 0.8282], ["Ta", 0.3609, 0.2545, 0.7625], ["O", 0.4408, 0.1958, 0.3157], ["O", 0.0835, 0.3619, 0.4952], ["Mg", 0.7931, 0.4618, 0.3952], ["O", 0.5273, 0.4513, 0.6646], ["Mg", 0.8039, 0.9298, 0.2772], ["O", 0.1246, 0.5038, 0.76], ["O", 0.5557, 0.5512, 0.3698], ["Ta", 0.0345, 0.4409, 0.4331], ["O", 0.304, 0.4527, 0.6096], ["O", 0.3546, 0.5336, 0.8869], ["O", 0.9702, 0.2714, 0.698], ["Mg", 0.8981, 0.2027, 0.5319], ["O", 0.5704, 0.7245, 0.682], ["O", 0.2773, 0.3086, 0.7068], ["Ta", 0.5278, 0.2527, 0.4544], ["O", 0.8301, 0.7579, 0.2801], ["O", 0.544, 0.397, 0.7822], ["Ta", 0.9877, 0.3198, 0.7846], ["O", 0.1979, 0.4196, 0.3976], ["O", 0.2279, 0.673, 0.5477], ["Ta", 0.2131, 0.0411, 0.4221], ["O", 0.7144, 0.7631, 0.4768], ["Ta", 0.0724, 0.2414, 0.3495], ["O", 0.8779, 0.7013, 0.3977], ["Mg", 0.6391, 0.3506, 0.2709], ["O", 0.8264, 0.0493, 0.4768], ["Mg", 0.4723, 0.5265, 0.8218], ["O", 0.7943, 0.3646, 0.586], ["O", 0.618, 0.9994, 0.3756], ["Mg", 0.3641, 0.5005, 0.3526], ["Mg", 0.0777, 0.0709, 0.8244], ["O", 0.8209, 0.6396, 0.7387], ["Mg", 0.7397, 0.4307, 0.7661], ["O", 0.6755, 0.194, 0.2914], ["Mg", 0.4734, 0.544, 0.5652], ["O", 0.3428, 0.229, 0.4652], ["O", 0.3897, 0.5259, 0.4938], ["O", 0.9708, 0.138, 0.7845], ["Mg", 0.2723, 0.7802, 0.6149], ["O", 0.8715, 0.4133, 0.4646], ["O", 0.2665, 0.3, 0.3227], ["O", 0.9874, 0.5091, 0.368], ["O", 0.1739, 0.1397, 0.6168], ["O", 0.6962, 0.8259, 0.3531], ["Mg", 0.9764, 0.6797, 0.68], ["O", 0.5924, 0.2041, 0.5103], ["Ta", 0.321, 0.2248, 0.2606], ["Mg", 0.4036, 0.5419, 0.6777], ["O", 0.9168, 0.9308, 0.6704], ["Mg", 0.0703, 0.7186, 0.3781], ["O", 0.7578, 0.3803, 0.6863], ["O", 0.4445, 0.705, 0.4049], ["O", 0.0928, 0.7049, 0.2948], ["O", 0.4145, 0.882, 0.7517], ["O", 0.9245, 0.9068, 0.554], ["O", 0.8569, 0.0938, 0.229], ["Ta", 0.9062, 0.365, 0.647], ["O", 0.4884, 0.342, 0.2278], ["Mg", 0.5584, 0.5905, 0.4489], ["O", 0.2468, 0.0775, 0.7962], ["Mg", 0.5021, 0.0356, 0.6986], ["O", 0.1538, 0.647, 0.444], ["Mg", 0.7445, 0.7289, 0.6899], ["O", 0.8187, 0.3078, 0.7866], ["O", 0.1204, 0.901, 0.4712], ["Ta", 0.4982, 0.8051, 0.3425], ["Mg", 0.7769, 0.6969, 0.5645], ["O", 0.4576, 0.9457, 0.6248], ["H", 0.9507, 0.1251, 0.216], ["H", 0.8455, 0.4332, 0.1971], ["H", 0.5416, 0.8362, 0.2389], ["H", 0.1504, 0.3146, 0.239], ["H", 0.8172, 0.5284, 0.8632], ["H", 0.0249, 0.0849, 0.9181], ["H", 0.087, 0.6599, 0.8335], ["H", 0.412, 0.5978, 0.9139]]}, "definitions": "The barrier for holes is the channel's valence edge less the insulator's, and that for electrons is the insulator's conduction edge less the channel's. By our own rule, the glass's valence edge passes over one filled level for every 20 anions, which in oxides usually puts it 0.2 to 0.7 eV under the highest, and with nitrogen can put it further. Its conduction edge passes over up to as many empty levels that are spread over fewer than ten atoms.", "run_times": ["r²SCAN and HSE06 on the channel in our DFT code, 2 runs (3 to 12 atoms): 8 to 30 s each on 16 vCPUs (AMD EPYC, Intel Xeon).", "melt, quench and vibrations of the glass with PET-MAD, 6 runs (115 atoms): 2,219 to 2,625 s each on 4 vCPUs (AMD EPYC).", "r²SCAN relaxation of the glass in our DFT code, 6 runs (115 atoms): 159 to 523 s each on 16 vCPUs (AMD EPYC).", "levels of the glass in our DFT code, once with HSE06 and twice with dielectric-dependent PBE0, 6 runs (115 atoms): 299 to 588 s each on 16 vCPUs (AMD EPYC).", "melt and quench of the film with PET-MAD, 16 runs (142 atoms): 859 to 3,323 s each on 4 vCPUs (AMD EPYC, Intel Xeon).", "relaxation of the sheet on the film with PET-MAD and D3, 16 runs (178 atoms): 377 to 754 s each on 4 vCPUs (AMD EPYC, Intel Xeon).", "r²SCAN+rVV10 relaxation of the stack in our DFT code, 16 runs (178 atoms): 63 to 123 s each on 16 vCPUs (AMD EPYC)."]}